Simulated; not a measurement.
{"formula": "CaZrSi2O7", "space_group": "C2", "property": "point defect", "of": {"defect": "Li on Ca's site"}, "method": {"name": "DD-RSH-CAM supercell at one k-point, with the atoms held where r²SCAN left them after a search in PBEsol, and corrected for its size", "program": "VASP 6.6.1, with our DFT code for the band gap and the permittivities, and pydefect 0.10.1 for the correction", "known_error": "Four deep acceptors' levels were 0.4 to 1.2 eV deeper than measured."}, "notes": ["Charges from +1 to −1 were calculated, in a supercell of 88 atoms whose images lie 10.5 Å apart. There, at one mean-value k-point, away from Γ, VASP relaxed ten defect structures with PBEsol, and then, with r²SCAN, the best at each charge that the defect held. A relaxation stops, often at its first step in the second functional, once it is predicted to gain under 4 meV more in the first or 8 meV in the second, and that gain is counted. One that runs out of steps may have up to 50 meV left. The size correction (after Kumagai and Oba) uses a static permittivity of 8.8 to 15.3 by axis.", "VASP then ran DD-RSH-CAM on four of the defect's structures and on the perfect cell, with the atoms held. Those are the states that were stable in r²SCAN or might become so, and the hybrid hasn't tested any other charge. The valence-band top is the perfect cell's highest level, moved by r²SCAN's step from its k-point to the true top, and the gap of 8.7 eV is DD-RSH-CAM's by our DFT code. DD-RSH-CAM's share of exact exchange falls from 100% at short range to 32% at long range, which is the inverse of the crystal's electronic permittivity, and is half way between at 0.3 Å. Where a band edge is made of d levels whose shell isn't full, DD-RSH-CAM's gap can be far too wide: by 1 to 3 eV in the monoxides from MnO to NiO (Liu et al., 2020, J. Phys.: Condens. Matter 32, 015502). In our tests it is 0.7 eV too wide in TiO₂, whose shell is empty, and in LiCoO₂, whose cobalt has no moment, it is 6.5 eV where HSE06 gives 4.2.", "Only the nearest neighbours are listed, so longer bonds may be left out.", "The remaining notes are on the crystal's structure and ground state.", "The gap in r²SCAN is typically 20 to 30% too narrow, by our tests."], "caution": "Some of these results are doubtful; see the notes after them.", "values": {"host_band_gap_eV": 8.69, "stable_charges": [0, -1], "further_charges_may_be_stable": true, "transition_levels": [{"charges": "0/-1", "above_valence_band_eV": 2.36, "below_conduction_band_eV": 6.33}]}, "structure": {"cell": {"a": 6.855, "b": 8.675, "c": 4.69, "beta": 101.52}, "sites": [["Ca", "2a", 0, 0, 0], ["Zr", "2a", 0, 0.6084, 0], ["Si", "4c", 0.2132, 0.2858, 0.4186], ["O", "2b", 0, 0.2338, 0.5], ["O", "4c", 0.1247, 0.7929, 0.2802], ["O", "4c", 0.1909, 0.4469, 0.2366], ["O", "4c", 0.235, 0.6464, 0.7872]], "relaxed_in": "r²SCAN", "starting_structure": "a measured one from the Crystallography Open Database"}, "ground_state": {"method": "r²SCAN", "program": "our DFT code", "energy_above_hull_meV_per_atom": 9, "magnetic_order": "none"}, "notes_on_the_results": {"notes": ["As the Fermi level rises through the gap, the defect's charge goes from 0 to −1. (0/−1) lies 2.36 eV above the valence-band top and 6.33 eV below the conduction-band bottom. No positive state was found to be stable in the gap (but no starting structure put a second hole into the first one's distortion).", "Counting from the valence-band top, the study from r²SCAN's energies, in HSE06's gap of 6.6 eV, has (0/−1) at 1.49 eV. That puts (0/−1) 5.11 eV below HSE06's conduction-band bottom. That study's energy at a charge of 0 isn't plain r²SCAN's, whose self-interaction tends to spread a carrier. The trapped hole's energy is taken from its orbital, as calculated in the same structure without that carrier.", "At a charge of −1, it has 5 O at 2.11 to 2.72 Å, where Ca had 6 O at 2.28 to 2.62 Å (of which 1 O is now 2.94 Å away). At a charge of 0, with one unpaired electron and 84% of the atoms' spin on one O, it has 5 O at 2.02 to 2.76 Å, where Ca had 6 O at 2.28 to 2.62 Å (of which 1 O is now 2.90 Å away).", "At a charge of +1, DD-RSH-CAM leaves a force of 1.9 eV/Å, net of any in the perfect cell, on an atom of a localised state that misses being stable by 0.02 eV, so that state might gain up to some tenths of an eV by relaxing. With self-interaction taken out, the study in r²SCAN traps a hole 1.49 eV from the valence-band top, at a charge of 0. Methods can differ by half an eV or more on such a carrier, even on one structure."]}, "run_times": {"this_property": ["Our DFT code, r²SCAN DFPT permittivity and Born charges with their ground state (11 atoms, 75 k-points, further k-points of its own for the field's response): 7 s on 16 vCPUs (AMD EPYC).", "Our DFT code, RPA@r²SCAN dielectric matrix at one q-point with its ground state (11 atoms, 5 k-points, 1,227 empty bands, 150 eV screening cutoff): 23 s on 16 vCPUs (AMD EPYC).", "Our DFT code, DD-RSH-CAM single point (11 atoms, 36 k-points): 32 s on 16 vCPUs (AMD EPYC).", "Our DFT code, DD-RSH-CAM's screened stand-in single point with band energies (11 atoms, 36 k-points, bands at 3 k-points): 35 s on 16 vCPUs (AMD EPYC).", "Our DFT code, r²SCAN single point (11 atoms, 75 k-points): 9 s on 4 vCPUs (AMD EPYC).", "Our DFT code, HSE06 single point with band energies (11 atoms, 36 k-points, bands at 3 k-points): 34 s on 16 vCPUs (AMD EPYC).", "Our DFT code, r²SCAN single point with band energies (11 atoms, 144 k-points, bands at 4 k-points): 11 s on 4 vCPUs (AMD EPYC).", "Our DFT code, r²SCAN DFPT Γ-point phonons, permittivity and Born charges with their ground state (11 atoms, 75 k-points, further k-points of its own for the field's response): 24 s on 16 vCPUs (AMD EPYC).", "pydefect, finite-size charge corrections, 20 runs: 2 to 3 s each on 4 vCPUs (AMD EPYC), summing to 43 s.", "Its runs, timed or not, include those on the perfect crystal, and the semilocal search for the defect's structures."]}}